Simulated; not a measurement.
{"formula": "TiF2", "space_group": "Pc", "property": "electric field gradients and quadrupole couplings", "method": {"name": "r²SCAN+U+rVV10 (U = 1.4 eV on Ti)", "program": "dft", "known_error": "In our tests on 74 crystals, none a known magnet or with a U, 83 quadrupole couplings lay typically 10% from the measured ones, but small ones can be far off, and in four salts with nearly degenerate d orbitals Fe's Mössbauer splittings were mostly 1.6 to 3 times too large."}, "notes": ["The gradients are for atoms at rest. Vzz is the tensor's principal value of largest size. A coupling is the size of eQVzz/h, for the isotope's tabulated quadrupole moment Q (Stone, IAEA, INDC(NDS)-0833, 2021). A site's number counts its element's sites in the structure's order.", "The gradients are those of the magnetic state, whose order, uneven filling of the orbitals or slight distortion can give a site a gradient or an asymmetry that the structure's symmetry forbids. Where it makes a site's atoms differ, the largest is given. An NQR line leaves out the hyperfine field of that order, which would split it.", "The remaining notes are on the crystal's structure and ground state.", "A non-collinear magnetic order, of which none was calculated, may be lower.", "In our tests on five chlorides and bromides, the gap in r²SCAN with a U was up to 1.5 eV too narrow. We have tested no fluoride, whose gap may be several eV too narrow.", "r²SCAN+U+rVV10 can choose the wrong magnetic order, or give one to a crystal that really has none.", "A U can give moments to a compound with one d electron that really has none, as it does the metal SrVO₃, and VO₂, whose ions really pair.", "With a U, an order of the d orbitals can distort a crystal far more than it really does."], "caution": "The crystal's structure or ground state is in some doubt; see the notes after the results.", "values": {"sites": {"Ti": {"Vzz_1e21_V_per_m2": -3.72, "asymmetry": 0.18, "Vzz_axis": "at 51° to its shortest bond (to F)", "isotope": "49Ti", "quadrupole_coupling_size_MHz": 22.2, "highest_NQR_line_MHz": 4.74}, "F1": {"Vzz_1e21_V_per_m2": -2.57, "asymmetry": 0.25}, "F2": {"Vzz_1e21_V_per_m2": -2.52, "asymmetry": 0.25}}}, "structure": {"cell": {"a": 5.113, "b": 2.926, "c": 5.139, "beta": 109.3}, "sites": [["Ti", "2a", 0, 0.2419, 0], ["F", "2a", 0.2583, 0.2567, 0.4123], ["F", "2a", 0.7415, 0.2567, 0.2424]], "relaxed_in": "r²SCAN+U+rVV10 (U = 1.4 eV on Ti)", "starting_structure": "a calculated one from the Open Quantum Materials Database"}, "ground_state": {"method": "r²SCAN+U+rVV10", "program": "dft", "energy_above_hull_meV_per_atom": 348, "magnetic_order": "antiferromagnetic"}, "notes_on_the_results": {"notes": ["The remaining notes are on the crystal's structure and ground state.", "The crystal's structure is within 0.1 Å of space group R3m.", "The crystal's relaxation began in space group R3m with 3 atoms in the primitive cell, and didn't keep that symmetry.", "The crystal lies 348 meV per atom above another structure of this formula, one from the Materials Project in space group Fm-3m.", "The electrons with a U may settle in several states, and this is the lowest that a search found in this cell."]}, "run_times": {"this_property": ["r²SCAN+U+rVV10 single point with electric field gradients (12 atoms, 400 k-points, spin-polarised): 1.8 min on 16 vCPUs (Intel Xeon)."]}}